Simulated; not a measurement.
{"formula": "Cs2TeO3", "space_group": "P321", "property": "infrared spectrum", "method": {"name": "r²SCAN+rVV10, from the harmonic vibrations at Γ and the Born charges, with the response to a field in r²SCAN", "program": "dft", "known_error": "In our tests of r²SCAN on 200 measured infrared and Raman lines of 41 crystals, half of the frequencies were within 1.6% and nine in ten within 7%, soft ones worst, but no intensity was compared with a measurement."}, "notes": ["By symmetry, the optical modes are 5A1, seen in Raman spectra alone; 6A2, seen in infrared spectra alone; and 11E, seen in both Raman and infrared spectra.", "Only a few kinds of bond are examined in naming a mode's motion, so it may also stretch others.", "The lines are at their harmonic, transverse frequencies. Stability away from Γ wasn't calculated. Intensities are areas, averaged over directions and for a mole of the formula as it's written. A relative one has the largest as 100, and is null where symmetry forbids the line. Brackets give the direction of the field that is absorbed. Only the main shares of the kinetic energy are given.", "The values leave out spin–orbit coupling.", "The remaining notes are on the crystal's structure and ground state.", "The gap in r²SCAN+rVV10 is typically 20 to 30% too narrow, by our tests."], "values": {"infrared_active_lines": 17, "strongest_line_cm-1": 715, "its_intensity_km_per_mol": 1075, "total_intensity_km_per_mol": 1810, "highest_polar_longitudinal_frequency_cm-1": 768, "lines": [{"frequency_cm-1": 48, "symmetry": "E (⊥ c)", "relative_intensity": 2, "raman_active": true, "kinetic_energy": "Cs 84%"}, {"frequency_cm-1": 54, "symmetry": "E (⊥ c)", "relative_intensity": 0, "raman_active": true, "kinetic_energy": "Cs 66%, Te 27%"}, {"frequency_cm-1": 57, "symmetry": "A2 (∥ c)", "relative_intensity": 0, "raman_active": false, "kinetic_energy": "Cs 81%, O 19%"}, {"frequency_cm-1": 61, "symmetry": "A1", "relative_intensity": null, "raman_active": true, "kinetic_energy": "Cs 86%"}, {"frequency_cm-1": 66, "symmetry": "E (⊥ c)", "relative_intensity": 2, "raman_active": true, "kinetic_energy": "Cs 72%, Te 19%"}, {"frequency_cm-1": 73, "symmetry": "E (⊥ c)", "relative_intensity": 0, "raman_active": true, "kinetic_energy": "Te 51%, Cs 35%", "motion": "shifts TeO₃ groups"}, {"frequency_cm-1": 73, "symmetry": "A2 (∥ c)", "relative_intensity": 0, "raman_active": false, "kinetic_energy": "Cs 48%, O 47%"}, {"frequency_cm-1": 89, "symmetry": "A1", "relative_intensity": null, "raman_active": true, "kinetic_energy": "O 76%", "motion": "turns TeO₃ groups"}, {"frequency_cm-1": 92, "symmetry": "E (⊥ c)", "relative_intensity": 6, "raman_active": true, "kinetic_energy": "Cs 60%, Te 30%"}, {"frequency_cm-1": 93, "symmetry": "A2 (∥ c)", "relative_intensity": 2, "raman_active": false, "kinetic_energy": "Cs 46%, O 36%, Te 18%"}, {"frequency_cm-1": 103, "symmetry": "A1", "relative_intensity": null, "raman_active": true, "kinetic_energy": "Te 62%, O 37%", "motion": "shifts TeO₃ groups"}, {"frequency_cm-1": 104, "symmetry": "E (⊥ c)", "relative_intensity": 6, "raman_active": true, "kinetic_energy": "O 93%", "motion": "turns TeO₃ groups"}, {"frequency_cm-1": 108, "symmetry": "A2 (∥ c)", "relative_intensity": 4, "raman_active": false, "kinetic_energy": "Cs 64%, Te 21%"}, {"frequency_cm-1": 110, "symmetry": "E (⊥ c)", "relative_intensity": 5, "raman_active": true, "kinetic_energy": "O 82%, Cs 16%", "motion": "turns TeO₃ groups"}, {"frequency_cm-1": 287, "symmetry": "E (⊥ c)", "relative_intensity": 4, "raman_active": true, "kinetic_energy": "O 93%", "motion": "bends TeO₃ groups"}, {"frequency_cm-1": 289, "symmetry": "E (⊥ c)", "relative_intensity": 5, "raman_active": true, "kinetic_energy": "O 93%", "motion": "bends TeO₃ groups"}, {"frequency_cm-1": 323, "symmetry": "A2 (∥ c)", "relative_intensity": 19, "raman_active": false, "kinetic_energy": "O 80%, Te 20%", "motion": "bends TeO₃ groups"}, {"frequency_cm-1": 351, "symmetry": "A1", "relative_intensity": null, "raman_active": true, "kinetic_energy": "O 86%", "motion": "bends TeO₃ groups"}, {"frequency_cm-1": 715, "symmetry": "E (⊥ c)", "relative_intensity": 100, "raman_active": true, "kinetic_energy": "O 87%", "motion": "stretches Te–O antisymmetrically"}, {"frequency_cm-1": 718, "symmetry": "E (⊥ c)", "relative_intensity": 3, "raman_active": true, "kinetic_energy": "O 87%", "motion": "stretches Te–O antisymmetrically"}, {"frequency_cm-1": 759, "symmetry": "A2 (∥ c)", "relative_intensity": 11, "raman_active": false, "kinetic_energy": "O 93%", "motion": "stretches Te–O symmetrically"}, {"frequency_cm-1": 767, "symmetry": "A1", "relative_intensity": null, "raman_active": true, "kinetic_energy": "O 93%", "motion": "stretches Te–O symmetrically"}]}, "structure": {"cell": {"a": 6.721, "c": 7.867}, "sites": [["Cs", "1a", 0, 0, 0], ["Cs", "1b", 0, 0, 0.5], ["Cs", "2d", "1/3", "2/3", 0.1342], ["Te", "2d", "1/3", "2/3", 0.6573], ["O", "6g", 0.14, 0.3898, 0.7653]], "relaxed_in": "r²SCAN+rVV10", "starting_structure": "a calculated one from the Materials Project"}, "ground_state": {"method": "r²SCAN+rVV10", "program": "dft", "energy_above_hull_meV_per_atom": 0, "magnetic_order": "none"}, "notes_on_the_results": {"notes": ["The Born charges, as means over directions and each element's atoms, are 1.36 for Cs, 2.06 for Te and −1.59 for O. A line's dipole needn't follow from the mean Born charges, since their principal values run from 1.36 to 2.41 for Te and from −2.45 to −1.10 for O."]}, "run_times": {"this_property": ["r²SCAN+rVV10 finite-difference Γ-point phonons with their ground state (12 atoms, 36 k-points): 54 s on 16 vCPUs (Intel Xeon).", "r²SCAN DFPT permittivity and Born charges with their ground state (12 atoms, 36 k-points, further k-points of its own for the field's response): 11 s on 16 vCPUs (AMD EPYC).", "Together these used 17 vCPU-minutes."]}}